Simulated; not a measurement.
{"series": "Guests put into the same voids of amorphous Mo₂C, in which only the guest changes", "guest": "Y", "host": "amorphous Mo₂C", "what": "One extra Y atom, put in turn into each cell's roomiest void and the roomiest that lies 4.5 Å or more from that, and the lowest way that was found out of the place in which it comes to rest. That can be the site of a host atom, which it has pushed away. These are single hops, often uphill or with neighbours moving too, and not a path across the film.", "method": "Plane-wave PAW DFT in our DFT code, in neutral cells at the host's own lattice, with a Gaussian smearing of 0.1 eV and no vibrational terms. r²SCAN relaxed the atoms to about 0.025 eV/Å, and ran climbing-image elastic bands to 0.06, at the one k-point (¼, ¼, ¼) and without the program's default test that a top has only one unstable direction. Its energies are single points with a search for lower electronic states, on a shifted 2×2×2 mesh, with a smooth cutoff centred on 510 eV, and are extrapolated to no smearing. PBEsol and RPBE have the same structures, scaled to the host's volume in that functional, with no relaxation or search of their own, so a very low barrier can come out negative. They start from r²SCAN's state, or for a foreign guest from V to Ni afresh, with a moment on it.", "search": "The learned potential PET-MAD-S 1.6 let the guest fall, up to six times, to any lower state that it found within 2 Å or behind a barrier under 0.3 eV. It then pulled it in up to 16 directions until it rested in a well 2 Å or more away, and relaxed up to six of those paths. r²SCAN ran up to four of the lowest. From r²SCAN's start, another learned potential then made bands to up to 32 points around the guest, and r²SCAN ran up to three of the lowest. Where r²SCAN met a lower start, both searches proposed again from there, for up to six rounds in all. r²SCAN's lowest band from the last start that moves the guest 1.8 Å or more is given, with any that ends in a well preferred.", "definitions": "The solution energy is the cell's with the guest, less the host's and that of an atom of the guest's element. Where the host relaxed to a lower state once the guest was taken out, that state is the reference (host_settled_by_eV). The barrier is the path's top over its start, and the top over the element is the sum of those two. Any settling of the glass along the path counts in its top and end. An element's reference is its crystal, relaxed in each functional: hexagonal close-packed Y (μB an atom: 0.7 in r²SCAN, though the real metal is no magnet). A rate is (kT/h) exp(−barrier/kT), with that prefactor assumed, for a guest that is already at the start. It ignores the hop back, and so is no rate of diffusion. Neighbours lie within 0.45 Å of the sum of the two covalent radii. Charges and volumes are Bader's, and are null where the program warned of unstable basins at or beside the guest, and for Be, whose charges proved erratic. Moments are Hirshfeld's, and in a host that is otherwise no magnet a small one on the cell alone may be an artefact. atoms_near lists those within 3.6 Å of the guest, by their x, y and z from it in Å. band is at the one k-point, and gives each image's distance of the guest from its start in Å, and its energy in eV. Of the other bands, an unfinished one was usually stopped as too high, so its top is no saddle, and one to no well ends under 0.05 eV below its top. band's_warnings are the program's own codes. estimated_change_at_a_relaxed_volume_eV comes from the pressures and the bulk modulus, and isn't included in any value.", "lab_check": "This missed its check. It rests on three loose measurements of Cu's activation energy, with a mark of 25% on average. The last probably includes the energy of solution, and our mean top over the element is 58% under it. We found no value that we could use for amorphous Ta–N, Ta–Si–N, Ti–Si–N, W–N or a carbide. In 32 scored cases in metallic glasses the same barrier was on average 53% off, and too low in all. So these single hops' barriers and rates shouldn't be taken for those of long-range diffusion. No solution energy was checked.", "known_errors": "Sites differ, so in nitrides and carbides a case's mean solution energy has a standard error of about 0.24 eV (34% of its typical size), and its mean barrier one of 0.23 eV (18%). In other hosts those are 0.16 eV (26%) and 0.18 eV (16%). A missed path leaves a barrier too high, and a missed site leaves a solution energy too high and usually its barrier too low. A settling of the glass that no run exposed counts as binding, and leaves a solution energy too low. The later rounds of the search lowered the first round's top by over 0.1 eV in 161 of 791 voids. In 5% of hops the motion across the top is chiefly the host's, so the barrier of the guest's own step may differ. In 15 cases, a search twice as hard from another seed moved 90 solution energies by a mean of 0.24 eV (31% of their mean size): 22 down and 14 up by over 0.1 eV, and at worst by 2.0. It moved 88 barriers by a mean of 0.29 eV (22% of their mean size): 22 down and 24 up by over 0.1 eV, and at worst by 2.5. It moved those 15 cases' mean barriers by a mean of 0.16 eV (12% of their mean size). Going from the one k-point to the mesh moved 1309 barriers of voids and vacancies by a mean of 0.05 eV (5% of their mean size), and a 3×3×3 mesh then moved 16 voids' barriers by a mean of 0.02 eV (1% of their mean size). VASP's r²SCAN, on the same structures, differed from 23 barriers by a mean of 0.005 eV (0.5% of their mean size). The test of a top's order left 13 voids' barriers unchanged, 12 of them in metallic glasses. Three more, in trial cells of nitrides, gave no comparison, as the repeat found a lower start. No larger cell was tried.", "the_host": {"cells": "3 periodic cells with no surface, chosen from four or five for a low energy and no strong Bragg peak, though so small a cell can be partly ordered or demixed. Learned potentials quenched them from the melt (NEP89, under 1 GPa, at about 40 and 200 K/ps). The learned PET-MAD-S 1.6 annealed each briefly and kept whichever of 470 or more local disturbances, swaps of unlike atoms among them, lowered it, and r²SCAN relaxed it to about zero stress. Such a glass can still settle further, and a deposited film can be more porous, less pure or crystalline.", "atoms_in_a_cell": {"C": 36, "Mo": 72}, "in_r²SCAN_without_spin": {"density_g_cm3": 9.02, "one_cell's_rough_bulk_modulus_GPa": 280, "states_at_the_Fermi_level_per_eV_and_atom": 0.53, "mean_Bader_charges_e": {"C": -1.48, "Mo": 0.74}}}, "over_the_voids": {"solution_energy_eV": {"count": 6, "mean": {"r²SCAN": 0.83, "PBEsol": 0.85, "RPBE": 0.92}, "r²SCAN's_range": [-0.86, 1.98], "r²SCAN's_standard_error": 0.44, "methods'_agreement_beyond_0.05_eV": {"on_each_member's_sign": {"agree": 6, "disagree": 0}, "on_each_pair's_order": {"agree": 13, "disagree": 1, "too_close_to_tell": 1}}}, "barrier_eV": {"count": 6, "mean": {"r²SCAN": 4.49, "PBEsol": 4.55, "RPBE": 4.29}, "r²SCAN's_range": [1.77, 9.57], "r²SCAN's_standard_error": 1.16, "methods'_agreement_beyond_0.05_eV": {"on_each_member's_sign": {"agree": 6, "disagree": 0}, "on_each_pair's_order": {"agree": 14, "disagree": 0, "too_close_to_tell": 1}}}, "top_over_the_element_eV": {"count": 6, "mean": {"r²SCAN": 5.33, "PBEsol": 5.4, "RPBE": 5.21}, "r²SCAN's_range": [2.3, 8.7], "r²SCAN's_standard_error": 0.95, "methods'_agreement_beyond_0.05_eV": {"on_each_member's_sign": {"agree": 6, "disagree": 0}, "on_each_pair's_order": {"agree": 15, "disagree": 0}}}}, "voids": [{"cell": 1, "took_the_site_of_a_host_atom": "Mo", "solution_energy_eV": {"r²SCAN": 0.26, "PBEsol": 0.79, "RPBE": 0.64}, "barrier_eV": {"r²SCAN": 3.98, "PBEsol": 3.92, "RPBE": 3.61}, "top_over_the_element_eV": {"r²SCAN": 4.24, "PBEsol": 4.71, "RPBE": 4.25}, "end_over_start_eV": {"r²SCAN": 3.51, "PBEsol": 3.48, "RPBE": 3.04}, "log10_of_the_hop's_rate_per_s": {"100 °C": {"r²SCAN": -40.9, "PBEsol": -40.0, "RPBE": -35.8, "spread": 5.1}, "400 °C": {"r²SCAN": -16.7, "PBEsol": -16.2, "RPBE": -13.9, "spread": 2.8}}, "in_r²SCAN": {"start's_distance_from_the_void_Å": 2.0, "at_the_start": {"neighbours": {"C": {"count": 5, "shortest_Å": 2.45, "mean_Å": 2.58}, "Mo": {"count": 14, "shortest_Å": 2.91, "mean_Å": 3.29}}, "charge_e": 1.72, "volume_Å³": 13.3, "moment_μB": 0.0, "atoms_near": "C -0.16 2.25 -0.96; C 1.02 -0.20 -2.28; C -1.44 1.19 1.69; C -2.02 -0.22 -1.77; C 0.12 -2.75 0.17; Mo -0.15 2.65 1.21; Mo 1.41 -2.14 -1.45; Mo -1.74 -2.30 -0.63; Mo -2.60 -0.47 1.79; Mo 2.69 1.01 1.46; Mo -0.70 -1.00 -3.00; Mo 2.87 0.42 -1.62; Mo 0.01 0.66 3.27; Mo -0.83 -2.19 2.40; Mo -2.05 1.97 -1.87; Mo 1.80 -1.16 2.76; Mo 0.53 1.74 -3.00; Mo 1.88 2.88 -0.95; Mo -3.52 0.09 -0.59"}, "host_atoms_displaced_over_1_Å_at_the_start": {"C": 2, "Mo": 2}, "rise_in_the_cell's_pressure_on_insertion_GPa": 5.88, "estimated_change_at_a_relaxed_volume_eV": {"solution_energy": -0.52, "barrier": -0.44}, "at_the_top": {"neighbours": {"C": {"count": 3, "shortest_Å": 2.41, "mean_Å": 2.66}, "Mo": {"count": 11, "shortest_Å": 2.91, "mean_Å": 3.26}}, "charge_e": 1.65, "volume_Å³": 15.1, "moment_μB": 0.0, "atoms_near": "C -1.49 1.08 1.56; C -0.36 -2.24 -0.94; Mo 0.75 -1.41 -2.43; Mo 2.18 1.81 0.71; Mo -0.80 2.95 0.23; C 0.36 0.54 -3.04; Mo -3.14 0.22 0.62; Mo -1.91 -1.55 2.13; Mo 0.02 1.55 2.88; Mo -2.30 -1.60 -1.72; Mo 1.34 -3.03 0.14; C -0.85 2.72 -1.76; Mo 3.06 -1.20 -0.71; Mo 2.26 1.12 -2.50"}, "moving_most_across_the_top": "the guest", "at_the_end": {"neighbours": {"C": {"count": 3, "shortest_Å": 2.41, "mean_Å": 2.5}, "Mo": {"count": 14, "shortest_Å": 2.96, "mean_Å": 3.31}}, "charge_e": 1.63, "volume_Å³": 14.6, "moment_μB": 0.0}, "jump_Å": 2.18, "neighbours_left_behind": 9, "other_atoms_that_moved_over_1_Å": ["Mo 1.7", "C 1.6", "C 1.2", "C 1.1", "C 1.1"], "band": [[0.0, 0.0], [0.1, 0.82], [0.2, 1.39], [0.2, 2.29], [0.1, 1.73], [0.1, 2.45], [0.4, 3.45], [1.4, 4.23], [2.4, 3.82], [2.3, 3.66], [2.2, 3.56]], "moved_with_spin": false, "rise_in_the_cell's_pressure_from_start_to_top_GPa": 2.13}}, {"cell": 1, "solution_energy_eV": {"r²SCAN": 1.69, "PBEsol": 1.71, "RPBE": 1.86}, "barrier_eV": {"r²SCAN": 2.11, "PBEsol": 2.17, "RPBE": 1.96}, "top_over_the_element_eV": {"r²SCAN": 3.8, "PBEsol": 3.88, "RPBE": 3.82}, "end_over_start_eV": {"r²SCAN": -0.03, "PBEsol": 0.16, "RPBE": -0.12}, "log10_of_the_hop's_rate_per_s": {"100 °C": {"r²SCAN": -15.6, "PBEsol": -16.5, "RPBE": -13.6, "spread": 2.9}, "400 °C": {"r²SCAN": -2.6, "PBEsol": -3.1, "RPBE": -1.5, "spread": 1.6}}, "in_r²SCAN": {"start's_distance_from_the_void_Å": 0.6, "at_the_start": {"neighbours": {"C": {"count": 4, "shortest_Å": 2.32, "mean_Å": 2.58}, "Mo": {"count": 12, "shortest_Å": 2.66, "mean_Å": 3.03}}, "charge_e": 1.36, "volume_Å³": 12.4, "moment_μB": 0.0, "atoms_near": "C -0.04 2.30 -0.30; C 1.17 -2.01 -0.90; C -0.08 -1.61 2.03; Mo -1.07 -2.43 0.10; Mo 1.18 0.11 2.49; Mo -1.77 0.00 2.13; Mo 2.41 -0.17 -1.36; Mo -2.17 1.78 -0.39; Mo -0.14 -1.49 -2.43; C -2.63 -1.18 0.46; Mo 0.40 1.90 -2.27; Mo 1.99 2.33 0.37; Mo 1.87 -2.23 1.10; Mo -0.58 2.71 1.68; Mo -2.93 -0.81 -1.70"}, "host_atoms_displaced_over_1_Å_at_the_start": {"C": 1}, "rise_in_the_cell's_pressure_on_insertion_GPa": 4.69, "estimated_change_at_a_relaxed_volume_eV": {"solution_energy": -0.33, "barrier": -0.15}, "at_the_top": {"neighbours": {"C": {"count": 3, "shortest_Å": 2.3, "mean_Å": 2.49}, "Mo": {"count": 12, "shortest_Å": 2.67, "mean_Å": 3.07}}, "charge_e": 1.4, "volume_Å³": 12.8, "moment_μB": 0.0, "atoms_near": "C 1.08 2.03 0.00; C -1.50 -1.92 0.61; C -2.57 0.63 -0.33; Mo -1.20 2.39 -0.01; Mo -0.49 -0.43 2.64; Mo 0.42 -2.70 0.46; Mo -2.04 -1.35 -1.44; Mo 1.58 1.47 -1.93; Mo 1.16 -1.84 -1.92; Mo -0.49 0.33 -3.07; Mo 0.61 2.28 2.10; Mo 2.20 -0.26 2.37; Mo -2.95 -0.61 1.40; C 1.16 -2.07 2.48; Mo 3.43 -0.49 -0.88"}, "moving_most_across_the_top": "the guest", "at_the_end": {"neighbours": {"C": {"count": 2, "shortest_Å": 2.39, "mean_Å": 2.45}, "Mo": {"count": 16, "shortest_Å": 2.85, "mean_Å": 3.3}}, "charge_e": 1.57, "volume_Å³": 13.5, "moment_μB": 0.0}, "jump_Å": 2.55, "neighbours_left_behind": 5, "other_atoms_that_moved_over_1_Å": ["C 2.9", "Mo 2.6", "Mo 2.5", "Mo 2.2"], "band": [[0.0, 0.0], [0.2, 1.12], [0.5, 1.5], [1.3, 2.21], [1.8, 1.51], [2.0, 0.4], [2.2, -0.03], [2.2, -0.02], [2.4, 1.82], [2.6, 1.05], [2.5, 0.04]], "band's_warnings": ["neb_end_point"], "moved_with_spin": false, "rise_in_the_cell's_pressure_from_start_to_top_GPa": 0.94}}, {"cell": 2, "solution_energy_eV": {"r²SCAN": 1.98, "PBEsol": 1.66, "RPBE": 1.84}, "barrier_eV": {"r²SCAN": 3.96, "PBEsol": 4.0, "RPBE": 3.84}, "top_over_the_element_eV": {"r²SCAN": 5.94, "PBEsol": 5.66, "RPBE": 5.67}, "end_over_start_eV": {"r²SCAN": 1.18, "PBEsol": 1.02, "RPBE": 1.11}, "log10_of_the_hop's_rate_per_s": {"100 °C": {"r²SCAN": -40.6, "PBEsol": -41.1, "RPBE": -38.9, "spread": 2.2}, "400 °C": {"r²SCAN": -16.5, "PBEsol": -16.8, "RPBE": -15.6, "spread": 1.2}}, "in_r²SCAN": {"start's_distance_from_the_void_Å": 2.1, "at_the_start": {"neighbours": {"C": {"count": 2, "shortest_Å": 2.53, "mean_Å": 2.59}, "Mo": {"count": 14, "shortest_Å": 2.73, "mean_Å": 3.26}}, "charge_e": 1.49, "volume_Å³": 14.2, "moment_μB": 0.0, "atoms_near": "C 0.04 1.62 1.94; C -0.60 2.36 -1.07; Mo -1.78 0.00 2.07; Mo 0.69 1.38 -2.37; Mo 0.74 -2.79 -0.14; Mo 1.02 2.70 0.30; Mo 2.82 -0.90 0.78; Mo -2.84 -1.12 -0.56; Mo -2.11 1.25 -2.16; Mo 2.85 0.53 -1.58; Mo 0.45 -1.52 2.97; C -0.65 0.01 -3.31; Mo 2.10 1.15 2.49; Mo -1.46 -1.77 -2.65"}, "host_atoms_displaced_over_1_Å_at_the_start": {"C": 2, "Mo": 3}, "rise_in_the_cell's_pressure_on_insertion_GPa": 5.44, "estimated_change_at_a_relaxed_volume_eV": {"solution_energy": -0.43, "barrier": -0.11}, "at_the_top": {"neighbours": {"C": {"count": 2, "shortest_Å": 2.26, "mean_Å": 2.33}, "Mo": {"count": 12, "shortest_Å": 2.56, "mean_Å": 3.1}}, "charge_e": 1.34, "volume_Å³": 13.2, "moment_μB": 0.0, "atoms_near": "C -1.53 1.62 0.42; C 1.17 -1.83 0.99; Mo 1.85 -1.41 -1.07; Mo 1.59 2.01 1.01; Mo -0.37 2.44 -1.32; Mo -0.69 -1.87 1.99; Mo -2.79 -0.31 0.27; Mo -1.21 0.05 -2.76; Mo -1.36 1.27 2.69; C -2.30 -0.56 2.29; Mo 2.76 1.43 -1.11; Mo 2.93 -0.69 1.44; Mo -0.79 -2.65 -1.87; Mo 1.24 0.50 -3.24"}, "moving_most_across_the_top": "Mo, 2.8 Å from the guest", "at_the_end": {"neighbours": {"C": {"count": 4, "shortest_Å": 2.29, "mean_Å": 2.4}, "Mo": {"count": 13, "shortest_Å": 2.79, "mean_Å": 3.14}}, "charge_e": 1.56, "volume_Å³": 12.4, "moment_μB": 0.0}, "jump_Å": 3.25, "neighbours_left_behind": 10, "other_atoms_that_moved_over_1_Å": ["Mo 2.2", "Mo 1.9", "Mo 1.2"], "band": [[0.0, 0.0], [0.1, 0.31], [0.6, 1.57], [1.1, 2.32], [1.2, 2.73], [1.6, 3.07], [2.0, 4.06], [2.4, 2.71], [2.9, 1.59], [3.1, 1.44], [3.2, 1.2]], "other_bands'_tops_eV": ["4.24", "3.74 (to no well)"], "moved_with_spin": false, "rise_in_the_cell's_pressure_from_start_to_top_GPa": 0.66}}, {"cell": 2, "took_the_site_of_a_host_atom": "Mo", "solution_energy_eV": {"r²SCAN": 1.4, "PBEsol": 1.21, "RPBE": 1.35}, "barrier_eV": {"r²SCAN": 5.56, "PBEsol": 5.93, "RPBE": 5.5}, "top_over_the_element_eV": {"r²SCAN": 6.97, "PBEsol": 7.14, "RPBE": 6.84}, "end_over_start_eV": {"r²SCAN": 5.26, "PBEsol": 5.6, "RPBE": 5.2}, "log10_of_the_hop's_rate_per_s": {"100 °C": {"r²SCAN": -62.3, "PBEsol": -67.2, "RPBE": -61.4, "spread": 5.8}, "400 °C": {"r²SCAN": -28.5, "PBEsol": -31.3, "RPBE": -28.0, "spread": 3.3}}, "in_r²SCAN": {"start's_distance_from_the_void_Å": 1.3, "at_the_start": {"neighbours": {"C": {"count": 5, "shortest_Å": 2.26, "mean_Å": 2.55}, "Mo": {"count": 15, "shortest_Å": 2.77, "mean_Å": 3.31}}, "charge_e": 1.65, "volume_Å³": 12.8, "moment_μB": 0.0, "atoms_near": "C 1.76 1.24 -0.70; C 1.51 -1.72 0.45; C -0.65 0.13 -2.39; C 0.10 -0.01 2.68; Mo -1.66 -1.32 1.77; C -1.74 -2.41 -0.01; Mo 2.99 -0.07 0.55; Mo 0.73 3.00 -0.10; Mo 0.12 -2.98 -0.81; Mo -1.93 -1.44 -1.99; Mo 0.61 1.71 -2.54; Mo -1.29 1.43 2.55; Mo -3.09 0.68 0.57; Mo -2.24 1.44 -1.86; Mo 0.80 -1.15 -3.13; Mo 1.76 -1.15 2.73; C -0.86 3.05 -1.61; Mo 1.52 2.12 2.41"}, "host_atoms_displaced_over_1_Å_at_the_start": {"C": 1, "Mo": 4}, "rise_in_the_cell's_pressure_on_insertion_GPa": 5.46, "estimated_change_at_a_relaxed_volume_eV": {"solution_energy": -0.44, "barrier": -0.56}, "at_the_top": {"neighbours": {"C": {"count": 5, "shortest_Å": 2.35, "mean_Å": 2.61}, "Mo": {"count": 13, "shortest_Å": 2.67, "mean_Å": 3.22}}, "charge_e": 1.56, "volume_Å³": 12.9, "moment_μB": 0.0, "atoms_near": "C -1.05 -1.45 1.52; C 0.64 -0.07 -2.33; C -1.42 1.80 0.88; Mo 1.94 -1.47 -1.11; Mo -0.20 1.83 -2.04; Mo -2.44 0.05 1.35; Mo 1.15 1.94 1.70; C 1.36 2.44 -0.51; C 0.12 -2.85 -0.91; Mo 0.85 -2.58 1.28; Mo -2.49 1.82 -0.91; Mo -1.80 -2.67 -0.08; Mo 2.44 -0.25 2.18; Mo -0.33 -0.63 3.29; C 2.75 -2.05 0.85; Mo 2.30 1.29 -2.37"}, "moving_most_across_the_top": "the guest", "at_the_end": {"neighbours": {"C": {"count": 4, "shortest_Å": 2.37, "mean_Å": 2.47}, "Mo": {"count": 13, "shortest_Å": 2.75, "mean_Å": 3.16}}, "charge_e": 1.58, "volume_Å³": 12.9, "moment_μB": 0.0}, "jump_Å": 2.66, "neighbours_left_behind": 11, "other_atoms_that_moved_over_1_Å": ["Mo 2.0", "Mo 1.7", "Mo 1.0"], "band": [[0.0, 0.0], [0.1, 0.14], [0.2, 0.56], [0.3, 0.75], [0.3, 0.7], [0.4, 1.58], [0.6, 2.88], [1.1, 4.19], [1.8, 5.19], [2.3, 5.42], [2.7, 5.18]], "moved_with_spin": false, "rise_in_the_cell's_pressure_from_start_to_top_GPa": 2.73}}, {"cell": 3, "solution_energy_eV": {"r²SCAN": -0.86, "PBEsol": -0.78, "RPBE": -0.82}, "barrier_eV": {"r²SCAN": 9.57, "PBEsol": 9.72, "RPBE": 9.2}, "top_over_the_element_eV": {"r²SCAN": 8.7, "PBEsol": 8.94, "RPBE": 8.38}, "end_over_start_eV": {"r²SCAN": 7.07, "PBEsol": 7.14, "RPBE": 6.91}, "log10_of_the_hop's_rate_per_s": {"100 °C": {"r²SCAN": -116.3, "PBEsol": -118.4, "RPBE": -111.4, "spread": 7.0}, "400 °C": {"r²SCAN": -58.5, "PBEsol": -59.6, "RPBE": -55.7, "spread": 3.9}}, "in_r²SCAN": {"start's_distance_from_the_void_Å": 1.0, "at_the_start": {"neighbours": {"C": {"count": 5, "shortest_Å": 2.37, "mean_Å": 2.45}, "Mo": {"count": 15, "shortest_Å": 2.96, "mean_Å": 3.32}}, "charge_e": 1.71, "volume_Å³": 12.8, "moment_μB": 0.0, "atoms_near": "C -0.80 1.37 -1.76; C 1.79 -1.48 -0.58; C -1.43 -0.33 1.92; C 1.57 0.25 1.85; C -1.34 -2.24 -0.18; Mo -1.47 -0.45 -2.53; Mo -1.62 1.78 1.86; Mo 2.95 0.71 0.32; Mo 2.04 -1.73 1.65; Mo -3.02 -1.06 0.49; Mo 1.05 2.23 2.12; Mo -2.79 1.40 -0.92; Mo 0.45 -3.21 -0.30; Mo 0.89 -1.76 -2.64; Mo -1.12 -2.40 2.00; Mo 0.11 -0.12 3.33; Mo 2.88 -0.12 -2.06; Mo 1.02 1.59 -3.01"}, "host_atoms_displaced_over_1_Å_at_the_start": {"C": 1, "Mo": 4}, "rise_in_the_cell's_pressure_on_insertion_GPa": 6.2, "estimated_change_at_a_relaxed_volume_eV": {"solution_energy": -0.56, "barrier": -0.74}, "at_the_top": {"neighbours": {"C": {"count": 5, "shortest_Å": 2.35, "mean_Å": 2.63}, "Mo": {"count": 12, "shortest_Å": 2.47, "mean_Å": 3.13}}, "charge_e": 1.38, "volume_Å³": 12.7, "moment_μB": 0.0, "atoms_near": "C 1.87 -0.76 1.21; C -1.27 -1.41 1.43; Mo 0.38 0.97 -2.24; Mo -0.49 -2.45 -0.56; Mo 1.83 1.35 1.37; C -0.14 -1.20 -2.38; C 0.06 0.99 2.54; Mo -2.08 0.73 1.62; Mo 0.34 -0.97 2.80; C -2.99 0.41 -0.43; C -1.62 2.60 0.56; Mo -2.13 -0.61 -2.20; Mo 0.19 3.16 -0.42; Mo -2.00 2.09 -1.50; Mo -3.06 -1.58 0.37; C 1.62 -2.93 -0.86; Mo 1.87 -2.80 1.15"}, "moving_most_across_the_top": "the guest", "at_the_end": {"neighbours": {"C": {"count": 5, "shortest_Å": 2.45, "mean_Å": 2.51}, "Mo": {"count": 13, "shortest_Å": 2.68, "mean_Å": 3.1}}, "charge_e": 1.51, "volume_Å³": 12.0, "moment_μB": 0.0}, "jump_Å": 4.48, "neighbours_left_behind": 16, "other_atoms_that_moved_over_1_Å": ["Mo 2.3"], "band": [[0.0, 0.0], [0.2, 1.02], [1.0, 4.94], [2.3, 8.52], [3.3, 9.55], [3.8, 9.09], [4.1, 8.28], [4.5, 7.42], [4.5, 7.23], [4.4, 7.09], [4.5, 7.28]], "band's_warnings": ["neb_end_point"], "moved_with_spin": false, "rise_in_the_cell's_pressure_from_start_to_top_GPa": 3.19}}, {"cell": 3, "took_the_site_of_a_host_atom": "Mo", "solution_energy_eV": {"r²SCAN": 0.53, "PBEsol": 0.51, "RPBE": 0.68}, "barrier_eV": {"r²SCAN": 1.77, "PBEsol": 1.56, "RPBE": 1.64}, "top_over_the_element_eV": {"r²SCAN": 2.3, "PBEsol": 2.08, "RPBE": 2.32}, "end_over_start_eV": {"r²SCAN": 1.49, "PBEsol": 1.37, "RPBE": 1.44}, "log10_of_the_hop's_rate_per_s": {"100 °C": {"r²SCAN": -11.0, "PBEsol": -8.2, "RPBE": -9.3, "spread": 2.8}, "400 °C": {"r²SCAN": -0.1, "PBEsol": 1.4, "RPBE": 0.9, "spread": 1.5}}, "in_r²SCAN": {"start's_distance_from_the_void_Å": 3.0, "at_the_start": {"neighbours": {"C": {"count": 5, "shortest_Å": 2.45, "mean_Å": 2.59}, "Mo": {"count": 12, "shortest_Å": 2.78, "mean_Å": 3.22}}, "charge_e": 1.59, "volume_Å³": 13.2, "moment_μB": 0.0, "atoms_near": "C -2.21 0.17 -1.06; C -0.56 -0.76 2.27; C -0.40 -2.50 -0.09; C 1.82 -0.09 -1.89; Mo 2.06 -1.78 -0.58; C -0.34 2.37 -1.58; Mo -2.08 -1.66 1.19; Mo -0.77 0.51 -2.83; Mo -0.93 1.37 2.50; Mo 0.01 2.93 0.65; Mo 1.75 1.99 -1.43; Mo -2.32 2.21 -0.83; C 3.17 -0.36 0.89; Mo 2.36 1.44 1.83; Mo -2.47 -1.83 -1.34; Mo 0.25 -2.79 1.91"}, "host_atoms_displaced_over_1_Å_at_the_start": {"Mo": 1}, "rise_in_the_cell's_pressure_on_insertion_GPa": 5.02, "estimated_change_at_a_relaxed_volume_eV": {"solution_energy": -0.37, "barrier": 0.07}, "at_the_top": {"neighbours": {"C": {"count": 3, "shortest_Å": 2.5, "mean_Å": 2.61}, "Mo": {"count": 13, "shortest_Å": 2.82, "mean_Å": 3.16}}, "charge_e": 1.45, "volume_Å³": 13.5, "moment_μB": 0.0, "atoms_near": "C -1.92 -1.10 1.17; C -0.66 0.92 2.36; C 2.56 -0.80 -0.46; Mo -0.40 -1.84 -2.09; Mo 1.31 1.86 1.68; Mo -0.39 -1.10 2.63; Mo 1.34 -2.55 0.34; Mo -1.78 2.17 -0.85; Mo 0.19 1.48 -2.61; Mo 2.56 1.33 -0.83; C 1.08 -0.65 -2.87; Mo -2.61 1.00 1.44; Mo 2.96 -0.45 1.49; Mo -1.38 -3.03 0.59; Mo -3.35 -1.12 -0.26; Mo 0.58 3.45 -0.57"}, "moving_most_across_the_top": "Mo, 2.8 Å from the guest", "at_the_end": {"neighbours": {"C": {"count": 4, "shortest_Å": 2.38, "mean_Å": 2.53}, "Mo": {"count": 14, "shortest_Å": 2.82, "mean_Å": 3.26}}, "charge_e": 1.61, "volume_Å³": 13.5, "moment_μB": 0.0}, "jump_Å": 2.46, "neighbours_left_behind": 8, "other_atoms_that_moved_over_1_Å": ["Mo 2.5"], "band": [[0.0, 0.0], [0.2, 0.48], [0.4, 1.02], [0.5, 0.9], [1.4, 1.59], [2.0, 1.07], [2.0, 1.65], [2.2, 1.5], [2.4, 1.5], [2.5, 1.28], [2.5, 1.49]], "band's_warnings": ["neb_end_point"], "other_bands'_tops_eV": ["2.35", "2.59", "1.87 (unfinished)"], "moved_with_spin": false, "rise_in_the_cell's_pressure_from_start_to_top_GPa": -0.51}}], "run_times": ["a search for paths on the learned potential PET-MAD-S 1.6 (109 atoms): 4,220 s on 16 vCPUs (AMD EPYC).", "r²SCAN relaxations and elastic bands in our DFT code, for a guest in a void, 8 runs (109 atoms): 14 to 182 s each on one H100.", "searches for saddles and their ends with a learned potential, and not DFT, 7 runs (109 atoms): 2 to 15 s each on one shared H100.", "searches for lower electronic states, and single points in r²SCAN, PBEsol and RPBE, in our DFT code, 8 runs (108 to 109 atoms): 29 to 119 s each on one H100.", "a search for paths on the learned potential PET-MAD-S 1.6, 2 runs (109 atoms): 1,873 to 2,242 s each on 4 vCPUs (AMD EPYC).", "r²SCAN relaxation of an element's crystal in our DFT code (2 atoms): 22 s on 8 vCPUs (AMD EPYC).", "PBEsol relaxation of an element's crystal in our DFT code (2 atoms): 14 s on 8 vCPUs (AMD EPYC).", "RPBE relaxation of an element's crystal in our DFT code (2 atoms): 13 s on 8 vCPUs (AMD EPYC).", "searches for lower electronic states, and single points in r²SCAN, PBEsol and RPBE, in our DFT code (108 atoms): 27 s on one H200."]}